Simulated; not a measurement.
{"formula": "CuVS2", "space_group": "P6_3/mmc", "property": "orbital make-up of the electronic states", "method": {"name": "r²SCAN, with Löwdin's projections of the states", "program": "our DFT code", "known_error": "In our tests on 61 crystals, our DFT code and VASP agreed within 0.05 eV on a centre and 1 point on a share nine times in ten, but another choice of orbitals often changes a share by 10 to 60% of itself, and typically moves a centre by 0.1 eV, or by 0.3 for an early metal's d and 0.7 for a metal's p."}, "notes": ["Our DFT code projects the states on free atoms' orbitals, made orthogonal by Löwdin's method, and our own script averages over energy, so counts and shares are approximate.", "A shell's centre is the mean energy of the middle 80% of its filled states, over all its element's atoms, and its marks are the means around their 10% and 90% points. Its count includes its share of the bonds, so a formally empty shell has one too.", "Energies are from the valence-band top, and states are counted down to −12 eV, or −17 for V 3d and S 3p. A shell may have gaps between its marks, so its centre is a mean and needn't be a level. Weight in a distant band can pull a mark far out, and the centre too.", "The shares of the highest filled and the lowest empty state are means over any states that are degenerate with them. Those within 0.3 eV can differ, since a flatter band nearby can outweigh that state.", "The rest of the states lies in shells that aren't named, such as most elements' outer s, or in no orbital, as between the atoms. Most metals' empty p shells aren't projected on, so their neighbours' counts and shares take in part of that weight.", "The remaining notes are on the crystal's structure and ground state.", "r²SCAN can choose the wrong magnetic order, or give one to a crystal that really has none."], "caution": "The crystal's structure or ground state is in some doubt; see the notes after the results.", "structure": {"cell": {"a": 3.255, "c": 14.317}, "sites": [["Cu", "2a", 0, 0, 0], ["V", "2c", "1/3", "2/3", 0.25], ["S", "4e", 0, 0, 0.1497]], "relaxed_in": "r²SCAN", "starting_structure": "a calculated one from the Alexandria database"}, "values": {"filled_shells": {"Cu 3d": {"electrons_per_atom": 9.7, "centre_eV": -2.62, "lower_mark_eV": -4.0, "upper_mark_eV": -1.9}, "V 3d": {"electrons_per_atom": 3.9, "centre_eV": -2.29, "lower_mark_eV": -6.7, "upper_mark_eV": -0.3}, "S 3p": {"electrons_per_atom": 4.6, "centre_eV": -4.29, "lower_mark_eV": -6.5, "upper_mark_eV": -2.0}}, "shares_within_0.3_eV_of_the_valence_band_top_percent": {"V 3d": 78, "S 3p": 12, "Cu 3d": 3, "the rest": 8}, "shares_within_0.3_eV_of_the_conduction_band_bottom_percent": {"V 3d": 54, "S 3p": 13, "Cu 3d": 4, "the rest": 29}, "shares_of_the_highest_filled_state_percent": {"V 3d": 84, "S 3p": 11, "Cu 3d": 2, "the rest": 3}, "shares_of_the_lowest_empty_state_percent": {"V 3d": 48, "S 3p": 15, "Cu 3d": 6, "the rest": 31}}, "ground_state": {"method": "r²SCAN", "program": "our DFT code", "energy_above_hull_meV_per_atom": 134, "magnetic_order": "antiferromagnetic"}, "notes_on_the_results": {"notes": ["The remaining notes are on the crystal's structure and ground state.", "In its magnetic order, a distortion strains the crystal by up to 0.5% and shifts atoms by up to 0.06 Å, which is averaged out in the structure that is given.", "Calculated moments can open a gap as narrow as this crystal's in one that is really a metal, as r²SCAN's do in TaSe₂, though a real gap may also be wider."]}, "run_times": {"this_property": ["Our DFT code, r²SCAN single point with density of states (16 atoms, 135 k-points, 680-point k-mesh for the density of states, spin-polarised): 53 s on 16 vCPUs (AMD EPYC)."]}}